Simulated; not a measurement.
{"formula": "Si2ON2", "space_group": "Cmc2_1", "property": "the elastic constants, and the bulk, shear and Young's moduli", "method": {"name": "small strains, starting from the crystal as relaxed in BLYP", "program": "our DFT code", "run_in": "BLYP", "as_run": ["Our DFT code strained the relaxed crystal, in BLYP."], "in_general": "The cell is strained slightly along each independent direction, its atoms are relaxed, and the elastic constants are read from the stresses, in the ground state's own method and magnetic order. The moduli are Hill's means for a dense polycrystal at 0 K. They say how a perfect crystal gives at first, and nothing of when it yields or breaks. Our DFT code, VASP or ABINIT gives the forces and stresses, and our own scripts fit the constants to them. Outside our DFT code they also relax the atoms, and they correct VASP's stress for its cutoff."}, "notes": ["Our DFT code strained the relaxed crystal, in BLYP."], "values": {"bulk_modulus_in_GPa": 142, "shear_modulus_in_GPa": 97, "Young's_modulus_in_GPa": 237}, "structure": {"cell": {"a": 8.989, "b": 5.581, "c": 4.931}, "sites": [["Si", "8b", 0.1778, 0.1494, 0], ["O", "4a", 0, 0.2039, 0.0453], ["N", "8b", 0.2216, 0.1226, 0.6575]], "relaxed_in": "BLYP", "starting_structure": "a measured one from the Crystallography Open Database"}, "notes_on_the_results": {"notes": ["Elastic constants in GPa (atoms relaxed under strains of about 1%, x along a and y in the plane of a and b): C₁₁ = 319, C₁₂ = 92.4, C₁₃ = 59.6, C₂₂ = 259, C₂₃ = 39.4, C₃₃ = 328, C₄₄ = 135, C₅₅ = 61.2, C₆₆ = 74.3.", "A polycrystal, by Hill's mean: bulk modulus 142 GPa, shear modulus 96.7 GPa, Young's modulus 237 GPa, Poisson's ratio 0.22."]}, "run_times": {"this_calculation": ["Our DFT code, BLYP relaxation in a fixed cell for the elastic constants, 7 runs (10 atoms, 160 k-points): from 8 s (1 step) to 22 s (5 steps) on 4 vCPUs (AMD EPYC), summing to 2.0 min."]}}